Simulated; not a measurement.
{"formula": "CaBPO5", "space_group": "P3_121", "property": "Seebeck coefficient against doping and temperature", "of": {"carriers": "electrons"}, "method": {"name": "Boltzmann equation at a constant relaxation time, on HSE06's bands with spin–orbit coupling, as our own script fitted them to its levels and r²SCAN's", "program": "The DFT code and BoltzTraP2 26.3.1"}, "notes": ["BoltzTraP2 interpolated the bands from 232 k-points that symmetry leaves distinct, and misses further points near the edges by about 1 meV.", "Each mass is that of one parabolic band with as many electrons and the same conductivity or Seebeck coefficient.", "The values without an axis are for grains of all orientations side by side.", "While one sign of carrier conducts, the coefficient depends on how the relaxation time changes with energy, and not on its length. The second set of values has scattering in proportion to the density of states, which in doped crystals missed measurements by more, nearly always falling short, and sometimes had the wrong sign.", "The highest power factor is sought among the dopings of 10¹⁷ to 10²¹ per cm³ that give the coefficient the carriers' own sign, and leave the Fermi level within 0.5 eV of the gap.", "Doping only moves the Fermi level in the static crystal's bands, which is crude at 10²¹ per cm³. Phonon drag and polarons are left out, and whether the crystal can be so doped or so heated isn't calculated.", "The remaining notes are on the crystal's structure and ground state.", "The gap in r²SCAN is typically 20 to 30% too narrow, by our tests."], "caution": "Some of these results are doubtful; see the notes after them.", "values": {"net_doping_per_cm3": [1e+18, 1e+19, 1e+20, 1e+21], "seebeck_coefficient_microvolt_per_K": {"300 K": [-408, -217, -69, null], "600 K": [-497, -302, -126, null], "900 K": [-550, -353, -169, null]}, "seebeck_coefficient_with_scattering_by_density_of_states_microvolt_per_K": {"300 K": [-358, -174, -45, null], "600 K": [-449, -254, -88, null], "900 K": [-500, -304, -124, null]}, "seebeck_coefficient_by_axis_microvolt_per_K": {"a": {"300 K": [-407, -216, -69, null], "600 K": [-497, -301, -126, null], "900 K": [-549, -352, -168, null]}, "c": {"300 K": [-408, -217, -70, null], "600 K": [-498, -303, -127, null], "900 K": [-552, -355, -170, null]}}, "conductivity_over_relaxation_time_1e18_per_ohm_m_s": {"300 K": [0.054, 0.54, 5.2, null], "600 K": [0.053, 0.53, 5.1, null], "900 K": [0.051, 0.51, 4.9, null]}, "conductivity_over_relaxation_time_by_axis_1e18_per_ohm_m_s": {"a": {"300 K": [0.052, 0.52, 4.9, null], "600 K": [0.05, 0.5, 4.8, null], "900 K": [0.049, 0.48, 4.7, null]}, "c": {"300 K": [0.059, 0.59, 5.7, null], "600 K": [0.058, 0.58, 5.6, null], "900 K": [0.056, 0.56, 5.5, null]}}, "fermi_level_above_the_conduction_band_bottom_eV": {"300 K": [-0.06, 0.01, 0.15, null], "600 K": [-0.17, -0.04, 0.13, null], "900 K": [-0.3, -0.12, 0.1, null]}, "conductivity_mass_in_electron_masses": {"300 K": [0.52, 0.52, 0.54, null], "600 K": [0.53, 0.54, 0.55, null], "900 K": [0.55, 0.55, 0.57, null]}, "seebeck_mass_in_electron_masses": {"300 K": [0.51, 0.51, 0.51, null], "600 K": [0.52, 0.52, 0.52, null], "900 K": [0.52, 0.52, 0.52, null]}, "highest_power_factor_over_relaxation_time_1e10_W_per_m_K2_s": {"300 K": 3.0, "600 K": 8.1, "900 K": 14}, "doping_at_that_power_factor_per_cm3": {"300 K": 3e+19, "600 K": 9e+19, "900 K": 2e+20}, "seebeck_coefficient_at_that_power_factor_microvolt_per_K": {"300 K": -130, "600 K": -136, "900 K": -139}, "gap_of_these_bands_eV": 7.38}, "structure": {"cell": {"a": 6.623, "c": 6.723}, "sites": [["Ca", "3a", 0.3982, 0, "1/3"], ["B", "3a", 0.8977, 0, "1/3"], ["P", "3b", 0.4186, 0, "5/6"], ["O", "3b", 0.9521, 0, "5/6"], ["O", "6c", 0.1368, 0.6033, 0.3193], ["O", "6c", 0.158, 0.3502, 0.0403]], "relaxed_in": "r²SCAN", "starting_structure": "a calculated one from the Materials Project"}, "ground_state": {"method": "r²SCAN", "program": "dft", "energy_above_hull_meV_per_atom": 0, "magnetic_order": "none"}, "notes_on_the_results": {"notes": ["The bands are r²SCAN's, corrected by a fit to HSE06's own levels at 36 k-points. Near the edges the fit misses a point that is left out of it by about 2 meV, on average.", "The bands have a gap of 7.38 eV, against a gap of 6.22 eV in r²SCAN with spin–orbit coupling.", "Within 0.3 eV of their bottom, the conduction bands have minima at Γ (one valley).", "A null Seebeck coefficient at one doping is where the Fermi level would lie over 0.5 eV beyond the gap, which wasn't calculated."], "on_the_method": {"known_error": "In our only tests with gaps over 1 eV in r²SCAN, on three oxides and TiCoSb, whose gaps reach 2.2 eV, it fell short of all 14 measured coefficients, typically by a third."}}, "run_times": {"this_property": ["r²SCAN+SOC single point with band energies, 7 runs (24 atoms, 48 k-points): from 20 s (bands at 4 k-points) to 84 s (bands at 91 k-points) on 16 vCPUs (AMD EPYC), summing to 5.8 min.", "Gaussian-process model of a hybrid's correction to the bands, 3 runs: 1 to 2 s each on 4 vCPUs (AMD EPYC), summing to 5 s.", "HSE06+SOC single point with band energies, 2 runs (24 atoms, 18 k-points, light settings): 5.5 min (bands at 12 k-points) and 12 min (bands at 18 k-points) on 16 vCPUs (AMD EPYC).", "BoltzTraP2, band interpolation and Boltzmann transport (24 atoms, 14 bands, 232 irreducible k-points): 7 s on 4 vCPUs (AMD EPYC).", "BoltzTraP2, band interpolation and search for valleys (24 atoms, 14 bands, 232 irreducible k-points): 3 s on 4 vCPUs (AMD EPYC).", "Together these used 6.3 vCPU-hours."]}}